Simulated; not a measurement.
{"material": "amorphous Nb₅₂Ge₂₄Ti₂₄ oxide", "family": "optical oxide films and glasses", "design": {"base": "Nb", "second": "Ti", "second_percent": 24, "third": "Ge", "third_percent": 24, "fourth": null, "fourth_percent": 0}, "nominal_atomic_percent": {"Ge": 7.36, "Nb": 15.95, "O": 69.33, "Ti": 7.36}, "method": "The learned potential PET-MAD-S 1.6 cooled 6 melts of about 100 atoms (starting temperature 3200 to 3700 K) at 71 to 81 K/ps, with its pressure corrected to DFT's, to 45% of their starting temperature, and then to 300 K in a few ps. r²SCAN+rVV10 then relaxed each glass's atoms and volume at 0 K. Springs kept the hot anions from pairing. So fast a quench leaves more disorder than a real glass has, and the composition may really crystallise or unmix. VASP then calculated the cells in r²SCAN+rVV10 at one k-point, without spin. A cell counts as relaxed if no force is over 0.15 eV/Å. A learned potential proposes how the ions follow a strain or a field, and directions in which it slides are pinned. That can leave one cell's modulus a fifth too high. The moduli are Voigt's averages, an upper bound. Neighbours are counted within 1.32 times the cation's usual distance to its three nearest anions, and their means are over the cations. The mean bond length averages each kind of bond's median. The formation energy is from the elements' crystals and molecules, whose runs had their own cutoff and k-meshes, with no correction. The electrons' responses are plain r²SCAN's. The spectrum is of independent electrons on a finer mesh, with the empty bands raised by HSE06's shift. Tauc's line is fitted where α is 30,000 to 200,000 per cm, and no gap is given where it ends well below the cells' lowest transitions. The index is at 633 nm, from ε∞ in a finite field, with that spectrum's dispersion.", "check_against_measurements": {"summary": "Against measurements on dense films and bulk glasses of oxides and oxynitrides, this method's mean error, and its root-mean-square error in a change, were: density 1% low and 5% (45 cases); Young's modulus 18% low and 21% (29 cases); index 1% high and 3% (34 cases); dielectric constant κ 3% low and 37% (76 cases); Tauc gap 13% low and 23% (31 cases, and 1 with no value). Over amorphous materials of all sorts, they were 1% high and 2% for 50 bond lengths, and 1% high and 13% for 53 coordination numbers. No formation energy or thermal conductivity was compared.", "properties": {"density": {"bar": "met", "least_change_taken_as_resolved": "12%"}, "Young's modulus": {"bar": "missed, with an error in a change of 21% (23% among films), against a bar of 11% and 64% for predicting no change", "least_change_taken_as_resolved": "26%"}, "refractive index": {"bar": "missed, with an error in a change of 4.1% among films, against a bar of 3.5% and 19% for predicting no change", "least_change_taken_as_resolved": "7%"}, "dielectric constant κ": {"bar": "missed, with an error in a change of 37% (45% among films), against a bar of 15% and 90% for predicting no change", "least_change_taken_as_resolved": "57%"}, "Tauc gap": {"bar": "missed, with an error in a change of 23%, against a bar of 9% and 39% for predicting no change", "least_change_taken_as_resolved": "26%"}, "mean bond length": {"bar": "missed, with an error in a change of 2.7% among films, against a bar of 2% and 22% for predicting no change", "least_change_taken_as_resolved": "4%"}, "mean coordination number": {"bar": "missed, with an error in a change of 13% (15% among films), against a bar of 10% and 69% for predicting no change", "least_change_taken_as_resolved": "17%"}}}, "density_g_per_cm3": {"mean": 4.073, "standard_error": 0.068, "cells": 6}, "youngs_modulus_gpa": {"mean": 75.506, "standard_error": 3.726, "cells": 6}, "refractive_index": {"mean": 2.092, "standard_error": 0.023, "cells": 4}, "static_dielectric_constant": {"mean": 17.676, "standard_error": 0.976, "cells": 4}, "tauc_gap_ev": {"mean": 4.23, "standard_error": 0.024, "cells": 4}, "mean_coordination": {"mean": 5.185, "standard_error": 0.064, "cells": 6}, "mean_bond_length_angstrom": {"mean": 1.898, "standard_error": 0.004, "cells": 6}, "formation_energy_ev_per_atom": {"mean": -2.682, "standard_error": 0.009, "cells": 6}, "reuss_lower_bound_on_youngs_modulus_gpa": 70.569, "neighbours": {"Ge": {"O": {"number": 4.159, "median_distance_angstrom": 1.757}}, "Nb": {"O": {"number": 5.615, "median_distance_angstrom": 1.947}}, "O": {"Ge": {"number": 0.44, "median_distance_angstrom": 1.757}, "Nb": {"number": 1.296, "median_distance_angstrom": 1.947}, "Ti": {"number": 0.558, "median_distance_angstrom": 1.896}}, "Ti": {"O": {"number": 5.273, "median_distance_angstrom": 1.896}}}, "spectrum": {"note": "Near and below the gap it includes the defect states that so fast a quench leaves.", "photon_energy_ev": [3.2, 3.7, 4.2, 4.7, 5.2, 5.7, 6.2, 6.7, 7.2], "epsilon_2": [0.0, 0.0, 0.033, 0.725, 2.742, 4.505, 5.247, 5.185, 4.853]}, "notes_on_the_results": {"remarks": ["HSE06's highest filled and lowest empty levels at Γ, which may be a defect's, lie 4.21, 4.12, 4.37, 4.24 eV apart in the cells. It puts the six levels on each side of the gap 1.12 eV further apart, on average, than r²SCAN does.", "Tauc's line is fitted to the cells' mean r²SCAN spectrum of independent electrons, raised by that much, where α is 30,000 to 200,000 cm⁻¹. α first reaches 10,000 cm⁻¹ at 4.35 eV and 100,000 cm⁻¹ at 4.85 eV.", "The cells' own indices are 2.156, 2.084, 2.045, 2.082, and those cells' mean density is 4.109 g/cm³."]}, "run_times": ["melt and quench on the learned potential PET-MAD-S 1.6 (with VASP's single points, to correct its pressure), 6 runs (98 to 104 atoms): 6,777 to 8,440 s each on 4 vCPUs (AMD EPYC).", "r²SCAN+rVV10 relaxation in VASP, 6 runs (98 to 104 atoms): 574 to 2,144 s each on 16 vCPUs (AMD EPYC, Intel Xeon).", "r²SCAN response to a field in VASP, 4 runs (98 to 101 atoms): 3,255 to 4,077 s each on 16 vCPUs (AMD EPYC, Intel Xeon).", "r²SCAN+rVV10 force constants in VASP, 4 runs (98 to 101 atoms): 1,203 to 2,041 s each on 16 vCPUs (AMD EPYC).", "r²SCAN+rVV10 elastic constants in VASP, 6 runs (98 to 104 atoms): 1,847 to 3,117 s each on 16 vCPUs (AMD EPYC, Intel Xeon).", "HSE06 levels in VASP, 4 runs (98 to 101 atoms): 279 to 486 s each on 16 vCPUs (AMD EPYC, Intel Xeon).", "r²SCAN optical spectrum in VASP, 4 runs (98 to 101 atoms): 1,080 to 1,907 s each on 16 vCPUs (AMD EPYC)."]}